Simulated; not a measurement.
{"formula": "(PH4)(HI2)", "space_group": "Cm", "property": "band gap", "method": {"name": "HSE06, without phonons or spin–orbit coupling, but for the values that name the coupling", "program": "dft", "known_error": "In our tests on crystals of molecules or rare-gas atoms, HSE06's gap was 2 to 4.6 eV narrower than our G₀W₀'s and 3.8 narrower than one measured band gap, though 0.3 above one edge of absorption."}, "notes": ["The change that spin–orbit coupling makes to the gap is from HSE06 made self-consistent with it.", "Coordinates of k are in the reciprocal axes of the conventional cell."], "caution": "The crystal's structure or ground state is in some doubt; see the notes after the results.", "structure": {"cell": {"a": 12.364, "b": 5.827, "c": 5.008, "beta": 106.26}, "sites": [["P", "2a", 0, 0, 0], ["H", "2a", 0.0962, 0, 0.2265], ["H", "2a", 0.3768, 0, 0.1064], ["H", "2a", 0.9031, 0, 0.0923], ["H", "4b", 0.4968, 0.3042, 0.8341], ["I", "2a", 0.2504, 0, 0.7991], ["I", "2a", 0.5198, 0, 0.4028]], "relaxed_in": "r²SCAN+rVV10", "starting_structure": "a calculated one from the Alexandria database"}, "values": {"band_gap_eV": 4.52, "gap_type": "direct", "valence_top_at": "Γ", "conduction_bottom_at": "Γ", "least_direct_gap_eV": 4.52, "band_gap_with_spin_orbit_eV": 4.31, "gap_type_with_spin_orbit": "indirect, but nearly direct", "least_direct_gap_with_spin_orbit_eV": 4.32}, "ground_state": {"method": "r²SCAN+rVV10", "program": "dft", "energy_above_hull_meV_per_atom": 48, "band_gap_eV": 3.97, "band_gap_with_spin_orbit_eV": 3.78, "magnetic_order": "none"}, "notes_on_the_results": {"notes": ["The valence bands are as high at a point near k = (0.34, 0.29, −0.18), to within 0.01 eV.", "The remaining notes are on the crystal's structure and ground state.", "The crystal's relaxation began in space group P1 with 8 atoms in the primitive cell, and ended within 0.03 Å of the higher symmetry of space group Cm.", "Started from a learned potential's guess instead, DFT relaxes the crystal into another form, with space group C2 and 21.71 Å³ per atom, which is 14 meV per atom lower, and which the energy above the hull doesn't count."]}, "run_times": {"this_property": ["HSE06 single point with band energies, 2 runs (8 atoms, 36 k-points): 6 s (bands at 2 k-points) and 11 s (bands at 12 k-points) on 16 vCPUs.", "HSE06+SOC single point with band energies (8 atoms, 36 k-points, bands at 2 k-points): 86 s on 16 vCPUs (Intel Xeon).", "Together these used 27 vCPU-minutes."]}}